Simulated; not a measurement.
{"formula": "ThOI", "space_group": "R-3m", "property": "spin–orbit splittings at the band edges", "method": {"name": "r²SCAN with spin–orbit coupling", "program": "dft", "known_error": "In our tests on 11 semiconductors with no atom heavier than tellurium, r²SCAN's split-off energies were typically 5% under the measured ones (in Carrier and Wei, arXiv:cond-mat/0403409), while its gaps are usually too narrow, and its spin splittings have had only one test against measurement (Sakano et al., arXiv:1205.3005)."}, "notes": ["The bands, and so the gap, were made self-consistent with spin–orbit coupling, with no atom moved.", "The crystal has an inversion, which with time reversal keeps every level twofold, so no band's spins are split.", "Coordinates of k are in the reciprocal axes of the conventional cell."], "caution": "The crystal's structure or ground state is in some doubt; see the notes after the results.", "structure": {"cell": {"a": 4.097, "c": 32.559}, "sites": [["Th", "6c", 0, 0, 0.2091], ["O", "6c", 0, 0, 0.1375], ["I", "6c", 0, 0, 0.3867]], "relaxed_in": "r²SCAN+rVV10", "starting_structure": "a calculated one from the Alexandria database"}, "values": {"r²SCAN_gap_without_the_coupling_eV": 0.66, "r²SCAN_gap_with_the_coupling_eV": 0.67, "valence_top_at": "near k = (0.29, 0, 0.67)", "conduction_bottom_at": "zone-boundary point k = (0, 0, 1.5)", "valence_spin_splitting_meV": 0, "valence_spin_splitting_coefficient_α_eV_Å": 0, "conduction_spin_splitting_meV": 0, "conduction_spin_splitting_coefficient_α_eV_Å": 0}, "ground_state": {"method": "r²SCAN+rVV10", "program": "dft", "energy_above_hull_meV_per_atom": 3, "magnetic_order": "none"}, "notes_on_the_results": {"notes": ["Without the coupling, neither edge is a threefold level that lies clear of the other bands, so no split-off energy is given.", "The remaining notes are on the crystal's structure and ground state.", "At its size, the gap in r²SCAN+rVV10 is typically 20 to 40% too narrow, by our tests, and can be under half the real one."]}, "run_times": {"this_property": ["r²SCAN single point, 2 runs (6 atoms): 5 s (100 k-points) and 8 s (338 k-points) on 4 vCPUs (Intel Xeon).", "r²SCAN single point with band energies, 3 runs (6 atoms, 169 k-points): from 10 s (bands at 11 k-points) to 20 s (bands at 89 k-points) on 4 vCPUs (Intel Xeon), summing to 41 s.", "r²SCAN+SOC single point with band energies (6 atoms, 100 k-points, with a search for the band edges over many further k-points): 16 s on 16 vCPUs (Intel Xeon).", "Together these used 7.9 vCPU-minutes."]}}